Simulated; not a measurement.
{"formula": "AuIn5Se8", "space_group": "P-42m", "property": "piezoelectric response", "method": {"name": "r²SCAN+rVV10, from the Berry phases and stresses of strained cells, the Born charges and the vibrations at Γ, at 0 K, with the response to a field in r²SCAN", "program": "dft", "known_error": "In our tests of r²SCAN on three crystals like wurtzite, d₃₃ was 2 to 20% from the measured one, and a soft crystal's coefficients, or those whose electrons' and atoms' parts largely cancel, can be much further off."}, "notes": ["The values leave out spin–orbit coupling."], "caution": "The crystal's structure or ground state is in some doubt; see the notes after the results.", "structure": {"cell": {"a": 5.794, "c": 11.662}, "sites": [["Au", "1a", 0, 0, 0], ["In", "1b", 0.5, 0.5, 0.5], ["In", "4m", 0, 0.5, 0.2433], ["Se", "4n", 0.2245, 0.2245, 0.3875], ["Se", "4n", 0.2757, 0.2757, 0.8876]], "relaxed_in": "r²SCAN+rVV10", "starting_structure": "a calculated one, made by putting other elements into a structure from the Materials Project or the Crystallography Open Database and relaxing it with the learned potential PET-OMat"}, "values": {"largest_longitudinal_e_C_per_m2": null, "largest_longitudinal_d_pC_per_N": null, "largest_shear_d_pC_per_N": null, "size_of_hydrostatic_d_pC_per_N": null, "largest_longitudinal_g_mV_m_per_N": null, "largest_thickness_coupling_k2_percent": null, "largest_shear_thickness_coupling_k2_percent": null, "largest_clamped_film_e31f_C_per_m2": null, "largest_harvesting_figure_GPa": null, "e_C_per_m2": null, "d_pC_per_N": null}, "ground_state": {"method": "r²SCAN+rVV10", "program": "dft", "energy_above_hull_meV_per_atom": 26, "magnetic_order": "none"}, "notes_on_the_results": {"notes": ["No reliable coefficients were found. A vibration at Γ is imaginary, at 22i cm⁻¹, so in r²SCAN+rVV10 the crystal would distort, unless zero-point motion or heat holds it. The response to a strain is given only at a minimum. That vibration's kinetic energy is 78% Au and 17% Se. Moving the atoms along the vibration at 22i cm⁻¹ would lower the space group to Cmm2.", "The remaining notes are on the crystal's structure and ground state.", "In r²SCAN+rVV10, a gap as narrow as this crystal's is often half the real one, or less."]}, "run_times": {"this_property": ["r²SCAN+rVV10 finite-difference Γ-point phonons with their ground state (14 atoms, 100 k-points): 3.8 min on 16 vCPUs (Intel Xeon).", "r²SCAN+rVV10 finite-difference Γ-point phonons with their ground state (14 atoms, 384 k-points): 25 s on one H100 GPU.", "r²SCAN DFPT permittivity and Born charges with their ground state (14 atoms, 100 k-points, further k-points of its own for the field's response): 87 s on 16 vCPUs (AMD EPYC).", "Together these used 84 vCPU-minutes and 25 s of an H100."]}}